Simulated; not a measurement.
{"formula": "NiIr2", "space_group": "Cm", "property": "relaxed structure and formation energy", "method": {"name": "r²SCAN", "program": "our DFT code", "known_error": "On magnetic metals in our tests, it missed measured formation enthalpies by 0.08 eV per atom and volumes by 2% on average. Its competing phases and elements may have used any of our builds. Put on one zero, their energies agreed within 0.13 meV per atom in nine of ten, but about one magnetic run in fifty ended in another state."}, "notes": ["A learned potential took the relaxation's first steps, and DFT finished it. No distortion of lower symmetry was looked for, except any that an order of spins or orbitals brings, so the crystal may be unstable against one.", "The values with spin–orbit coupling rest on a further run, with no atom moved and the spins started along c. All the others leave it out. In our tests on six compounds, our DFT code and VASP differed by 0.01 eV per atom on average in the coupling's effect on the formation energy.", "The hull is built from a list of measured and predicted phases of these elements, in the same method. Most of those were relaxed by a learned potential and then loosely by DFT, which in a few left the potential's cell as it was.", "In our tests the cohesive energies of 22 transition metals missed by 0.4 eV per atom on average, and a compound carries its elements' errors in proportion.", "The states at the Fermi level are averaged over about 0.1 eV.", "A label such as Ni1 counts that element's sites, in the structure's order.", "The formation energy is relative to ferromagnetic fcc Ni and fcc Ir.", "r²SCAN can give a metal moments that are too large, or that the real one lacks, and can choose the wrong order."], "structure": {"cell": {"a": 9.676, "b": 2.698, "c": 6.297, "beta": 103.99}, "sites": [["Ni", "2a", 0, 0, 0], ["Ni", "2a", 0.3361, 0, 0.6748], ["Ir", "2a", 0.058, 0, 0.6207], ["Ir", "2a", 0.3907, 0, 0.2799], ["Ir", "2a", 0.6679, 0, 0.3378], ["Ir", "2a", 0.7225, 0, 0.9465]], "relaxed_in": "r²SCAN", "before_relaxation": {"source": "a calculated one from the Alexandria database", "space_group": "Cm", "cell": {"a": 9.757, "b": 2.723, "c": 6.317, "beta": 103.8}, "sites": [["Ni", "2a", 0, 0, 0], ["Ni", "2a", 0.3339, 0, 0.6718], ["Ir", "2a", 0.0567, 0, 0.6198], ["Ir", "2a", 0.3898, 0, 0.2778], ["Ir", "2a", 0.6681, 0, 0.3391], ["Ir", "2a", 0.7217, 0, 0.945]]}}, "values": {"formation_energy_eV_per_atom": 0.057, "energy_above_hull_meV_per_atom": 71, "cohesive_energy_eV_per_atom": 6.24, "band_gap_eV": 0.0, "states_at_fermi_level_per_eV_per_atom": 1.07, "unenhanced_sommerfeld_coefficient_mJ_per_K2_per_mol_of_atoms": 2.53, "density_g_per_cm3": 18.45, "volume_Å3_per_atom": 13.29, "magnetic_order": "ferromagnetic", "kind_of_order_is_decided_in_this_method": true, "net_moment_μB_per_formula_unit": 1.53, "formation_energy_with_spin_orbit_eV_per_atom": 0.047, "band_gap_with_spin_orbit_eV": 0.0, "states_at_fermi_level_with_spin_orbit_per_eV_per_atom": 1.11, "dimensions_of_bonding": 3, "is_polar": true, "nearest_neighbours_Å": {"Ni–Ir": 2.58, "Ir–Ir": 2.62}, "neighbours": {"Ni1": "8 Ir at 2.58 to 2.70 Å and 4 Ni (2 at 2.64 and 2 at 2.70 Å) [anticuboctahedron]", "Ni2": "8 Ir at 2.62 to 2.70 Å and 4 Ni (2 at 2.64 and 2 at 2.70 Å) [anticuboctahedron]", "Ir1": "4 Ni (1 at 2.58 and 3 at 2.63 Å) and 8 Ir at 2.64 to 2.71 Å [anticuboctahedron]", "Ir2": "9 Ir at 2.62 to 2.71 Å and 3 Ni (2 at 2.64 and 1 at 2.66 Å) [anticuboctahedron]", "Ir3": "8 Ir at 2.62 to 2.70 Å and 4 Ni at 2.70 Å [anticuboctahedron]", "Ir4": "5 Ni (3 at 2.62 and 2 at 2.63 Å) and 7 Ir (3 at 2.64, 2 at 2.69 and 2 at 2.70 Å) [anticuboctahedron]"}, "lowest_mixture_of_other_formulas": [{"formula": "NiIr", "space_group": "I4_1/amd", "share_of_atoms": 0.667, "formation_energy_eV_per_atom": -0.021, "structure_is_from": "Alexandria"}, {"formula": "Ir", "share_of_atoms": 0.333}], "energy_above_that_mixture_meV_per_atom": 71}, "notes_on_the_results": {"notes": ["Another structure of this formula, one from Alexandria in space group Immm, lies 64 meV per atom below the crystal. That structure has a formation energy of −0.007 eV per atom and 13.0 Å³ per atom, and is listed with 3 atoms in its primitive cell. On its own mesh of k-points, that structure's gap is zero in r²SCAN."]}, "run_times": {"relaxation_and_ground_state": ["The learned potential PET-OMat, first guess at the structure, which DFT may not use (6 atoms): 9 s on 4 vCPUs (Intel Xeon).", "Our DFT code, r²SCAN single point, 9 runs (6 atoms): from 16 s (480 k-points, light settings) to 42 s (480 k-points, spin-polarised, light settings) on 4 vCPUs (Intel Xeon), summing to 4.5 min.", "Our DFT code, r²SCAN single point, 22 runs (spin-polarised): from 8 s (12 atoms, 300 k-points, light settings) to 62 s (24 atoms, 120 k-points, light settings) on 16 vCPUs, summing to 7.8 min.", "Our DFT code, r²SCAN relaxation, 5 runs (spin-polarised): from 15 s (6 atoms, 480 k-points, 5 steps) to 35 s (12 atoms, 576 k-points, 3 steps) on 16 vCPUs (AMD EPYC), summing to 2.0 min.", "Our DFT code, r²SCAN single point with band energies, 2 runs (6 atoms, 1,152 k-points, bands at 388 k-points, spin-polarised): 22 to 70 s each on 16 vCPUs.", "Our DFT code, r²SCAN single point with density of states (6 atoms, 240 k-points, 1,920-point k-mesh for the density of states, spin-polarised): 18 s on 16 vCPUs (AMD EPYC).", "Our DFT code, r²SCAN+SOC single point with density of states (6 atoms, 240 k-points, 1,920-point k-mesh for the density of states): 48 s on 16 vCPUs (AMD EPYC).", "Together these used 3.6 vCPU-hours."]}}